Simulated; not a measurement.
{"formula": "CuAuGa2S4", "space_group": "I-4", "property": "Seebeck coefficient against doping and temperature", "of": {"carriers": "holes"}, "method": {"name": "Boltzmann equation at a constant relaxation time, on HSE06's bands with spin–orbit coupling, as our own script fitted them to its levels and r²SCAN's", "program": "The DFT code and BoltzTraP2 26.3.1", "known_error": "In our tests on 16 doped crystals with gaps under 1 eV in r²SCAN, it missed 66 measured coefficients by 20 μV/K in the median, and nine in ten by under 70."}, "notes": ["BoltzTraP2 interpolated the bands from 230 k-points that symmetry leaves distinct, and misses further points near the edges by about 2 meV.", "Each mass is that of one parabolic band with as many holes and the same conductivity or Seebeck coefficient.", "The values without an axis are for grains of all orientations side by side.", "While one sign of carrier conducts, the coefficient depends on how the relaxation time changes with energy, and not on its length. The second set of values has scattering in proportion to the density of states, which in doped crystals missed measurements by more, nearly always falling short, and sometimes had the wrong sign.", "Doping only moves the Fermi level in the static crystal's bands, which is crude at 10²¹ per cm³. Phonon drag and polarons are left out, and whether the crystal can be so doped or so heated isn't calculated.", "The remaining notes are on the crystal's structure and ground state.", "r²SCAN puts Cu's and Ag's filled d levels too high, so such a compound's gap is typically 0.6 to 1.1 eV too narrow, and can close."], "caution": "Some of these results are doubtful; see the notes after them.", "structure": {"cell": {"a": 5.471, "c": 10.604}, "sites": [["Cu", "2a", 0, 0, 0], ["Au", "2c", 0, 0.5, 0.25], ["Ga", "2b", 0, 0, 0.5], ["Ga", "2d", 0, 0.5, 0.75], ["S", "8g", 0.2348, 0.2662, 0.882]], "relaxed_in": "r²SCAN", "starting_structure": "a calculated one from the Open Quantum Materials Database"}, "values": {"net_doping_per_cm3": [1e+18, 1e+19, 1e+20, 1e+21], "seebeck_coefficient_microvolt_per_K": {"300 K": [546, 354, 189, 80], "600 K": [688, 490, 300, 140], "900 K": [757, 558, 363, 182]}, "seebeck_coefficient_with_scattering_by_density_of_states_microvolt_per_K": {"300 K": [426, 236, 94, 35], "600 K": [569, 372, 191, 67], "900 K": [648, 452, 261, 102]}, "seebeck_coefficient_by_axis_microvolt_per_K": {"a": {"300 K": [561, 367, 194, 81], "600 K": [693, 496, 304, 142], "900 K": [760, 562, 366, 185]}, "c": {"300 K": [526, 335, 181, 77], "600 K": [679, 482, 293, 137], "900 K": [750, 552, 357, 178]}}, "conductivity_over_relaxation_time_1e18_per_ohm_m_s": {"300 K": [0.026, 0.26, 2.4, 22], "600 K": [0.023, 0.23, 2.2, 20], "900 K": [0.02, 0.2, 2.0, 18]}, "conductivity_over_relaxation_time_by_axis_1e18_per_ohm_m_s": {"a": {"300 K": [0.023, 0.23, 2.3, 21], "600 K": [0.021, 0.21, 2.1, 20], "900 K": [0.019, 0.19, 1.9, 18]}, "c": {"300 K": [0.033, 0.32, 2.8, 24], "600 K": [0.026, 0.25, 2.5, 22], "900 K": [0.022, 0.22, 2.1, 19]}}, "undoped_seebeck_coefficient_microvolt_per_K": {"900 K": -664}, "undoped_seebeck_coefficient_with_scattering_by_density_of_states_microvolt_per_K": {"900 K": -874}, "undoped_seebeck_coefficient_by_axis_microvolt_per_K": {"a": {"900 K": -673}, "c": {"900 K": -648}}, "undoped_conductivity_over_relaxation_time_1e18_per_ohm_m_s": {"900 K": 0.00034}, "undoped_conductivity_over_relaxation_time_by_axis_1e18_per_ohm_m_s": {"a": {"900 K": 0.00034}, "c": {"900 K": 0.00035}}, "undoped_carriers_of_each_sign_per_cm3": {"900 K": 2100000000000000.0}, "fermi_level_below_the_valence_band_top_eV": {"300 K": [-0.09, -0.03, 0.05, 0.18], "600 K": [-0.26, -0.14, -0.01, 0.16], "900 K": [-0.46, -0.28, -0.09, 0.12]}, "conductivity_mass_in_electron_masses": {"300 K": [1.1, 1.1, 1.2, 1.3], "600 K": [1.2, 1.2, 1.3, 1.4], "900 K": [1.4, 1.4, 1.4, 1.6]}, "seebeck_mass_in_electron_masses": {"300 K": [1.5, 1.6, 1.9, 2.8], "600 K": [2.3, 2.3, 2.4, 2.8], "900 K": [2.6, 2.6, 2.6, 2.7]}, "highest_power_factor_over_relaxation_time_1e10_W_per_m_K2_s": {"300 K": 14, "600 K": 40, "900 K": 60}, "doping_at_that_power_factor_per_cm3": {"300 K": 1e+21, "600 K": 1e+21, "900 K": 1e+21}, "seebeck_coefficient_at_that_power_factor_microvolt_per_K": {"300 K": 80, "600 K": 140, "900 K": 182}, "with_a_coefficient_of_at_least_100_microvolt_per_K": {"highest_power_factor_over_relaxation_time_1e10_W_per_m_K2_s": {"300 K": 13}, "doping_at_that_power_factor_per_cm3": {"300 K": 6e+20}, "seebeck_coefficient_at_that_power_factor_microvolt_per_K": {"300 K": 101}}, "gap_of_these_bands_eV": 1.59}, "ground_state": {"method": "r²SCAN", "program": "dft", "energy_above_hull_meV_per_atom": 60, "magnetic_order": "none"}, "notes_on_the_results": {"notes": ["The bands are r²SCAN's, corrected by a fit to HSE06's own levels at 47 k-points. Near the edges the fit misses a point that is left out of it by about 3 meV, on average.", "The bands have a gap of 1.59 eV, against a gap of 0.77 eV in r²SCAN with spin–orbit coupling.", "Within 0.3 eV of their top, the valence bands have maxima at Γ (one valley), at Γ (one valley, 0.11 eV lower) and at Γ (one valley, 0.17 eV lower).", "The undoped values hang on the gap, and the coefficient above all on the assumption that electrons and holes have the same relaxation time. At 900 K they hold only for a perfect crystal, since a real one's defects can outnumber so few carriers. At 900 K the coefficient can be tens of μV/K off, since the sums count no state over 18 kT from the Fermi level. At 300 and 600 K the gap is too wide for the sums to give them.", "The highest power factor is sought among the dopings of 10¹⁷ to 10²¹ per cm³ that give the coefficient the carriers' own sign, and leave the Fermi level within 0.5 eV of the gap. At 300, 600 and 900 K it is still rising at one of those limits. At 300 K its coefficient is under 100 μV/K in size, so the carriers' own conduction of heat would leave a poor thermoelectric."]}, "run_times": {"this_property": ["r²SCAN+SOC single point with band energies, 7 runs (8 atoms, 128 k-points): from 11 s (bands at 90 k-points) to 26 s (bands at 97 k-points) on 16 vCPUs, summing to 1.7 min.", "Gaussian-process model of a hybrid's correction to the bands, 3 runs: 1 s each on 4 vCPUs (AMD EPYC), summing to 3 s.", "HSE06+SOC single point with band energies, 2 runs (8 atoms, 3×3×3 k-mesh, light settings): 2.3 min (bands at 18 k-points) and 3.1 min (bands at 23 k-points) on 16 vCPUs (Intel Xeon).", "BoltzTraP2, band interpolation and Boltzmann transport (8 atoms, 10 bands, 230 irreducible k-points): 12 s on 4 vCPUs (AMD EPYC).", "BoltzTraP2, band interpolation and search for valleys (8 atoms, 10 bands, 230 irreducible k-points): 10 s on 4 vCPUs (AMD EPYC).", "Together these used 1.9 vCPU-hours."]}}